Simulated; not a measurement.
{"material": "amorphous Si₆₇B₁₉Al₁₄ oxide", "nominal_atomic_percent": {"Al": 4.94, "B": 6.7, "O": 64.73, "Si": 23.63}, "how_its_cells_were_made": "The learned potential PET-MAD-S 1.6 cooled 6 melts of about 102 atoms (starting temperature 4100 to 4500 K) at 110 to 120 K/ps, with its pressure corrected to DFT's, to 45% of their starting temperature, and then to 300 K in a few ps. VASP, in r²SCAN+rVV10 without spin, then relaxed each glass's atoms and volume at 0 K. Springs kept the hot anions from pairing. So fast a quench leaves more disorder than a real glass has, and the composition may really crystallise or unmix.", "cell": "Number 4 of 6. One cell's values scatter about the glass's.", "atoms_in_the_cell": {"Al": 5, "B": 7, "O": 66, "Si": 24}, "structure": {"method": "A learned potential's quench, last relaxed in r²SCAN+rVV10 by our DFT code.", "cubic_cell_side_angstrom": 11.387, "positions_angstrom": {"Al": [[3.81, 2.32, 2.03], [4.12, 6.4, 5.33], [10.7, 5.94, 1.31], [9.79, 11.06, 1.96], [4.59, 9.84, 10.36]], "B": [[2.06, 4.71, 1.85], [4.54, 4.87, 1.82], [0.53, 7.77, 10.77], [9.45, 1.05, 8.8], [3.03, 11.1, 1.0], [6.21, 6.68, 7.46], [2.04, 8.91, 8.99]], "O": [[2.57, 1.08, 1.36], [0.49, 2.36, 0.19], [0.18, 1.84, 2.77], [7.84, 1.29, 5.88], [6.83, 1.11, 10.92], [11.38, 1.34, 5.34], [9.18, 9.31, 2.1], [5.64, 11.38, 6.7], [3.03, 9.43, 9.69], [4.72, 3.61, 1.38], [7.15, 6.38, 6.56], [7.87, 10.03, 6.06], [8.63, 0.74, 1.34], [4.26, 6.15, 9.71], [0.66, 8.33, 0.6], [0.94, 8.23, 9.59], [1.28, 2.23, 9.11], [4.07, 11.01, 0.22], [10.31, 6.95, 2.63], [5.6, 5.63, 2.19], [6.94, 7.89, 2.39], [2.32, 6.38, 7.8], [10.97, 4.11, 9.89], [7.8, 3.96, 5.77], [6.08, 1.73, 8.55], [7.61, 5.9, 3.98], [9.12, 5.37, 0.83], [2.36, 10.09, 1.6], [10.08, 1.2, 7.6], [6.44, 7.17, 8.7], [0.25, 9.18, 3.0], [9.89, 0.06, 3.63], [0.83, 5.15, 1.61], [3.66, 4.7, 5.35], [3.23, 5.41, 1.92], [3.81, 4.22, 7.97], [9.58, 5.86, 5.8], [10.85, 6.06, 8.14], [2.22, 2.71, 6.64], [4.81, 2.47, 6.34], [11.18, 6.54, 10.83], [9.42, 2.64, 4.18], [11.29, 10.88, 1.07], [8.33, 7.81, 0.13], [5.97, 0.93, 1.87], [9.54, 8.6, 4.6], [5.29, 8.31, 10.86], [6.79, 2.49, 3.83], [2.85, 7.53, 5.49], [9.46, 8.15, 7.13], [8.29, 0.34, 8.89], [6.35, 11.3, 4.23], [1.16, 0.33, 7.37], [7.06, 10.11, 0.85], [2.2, 3.28, 2.05], [4.84, 6.44, 7.11], [10.54, 10.36, 6.3], [5.32, 7.06, 4.34], [0.38, 7.32, 6.15], [8.88, 5.87, 9.74], [5.84, 10.61, 9.41], [4.28, 1.65, 3.54], [3.55, 1.03, 8.15], [10.07, 1.62, 9.88], [6.6, 5.96, 11.0], [1.98, 8.93, 7.61]], "Si": [[0.82, 9.64, 1.55], [8.19, 6.19, 11.19], [10.21, 8.42, 3.17], [10.53, 1.47, 3.99], [6.75, 0.53, 9.43], [5.83, 1.24, 3.45], [6.35, 6.62, 3.22], [8.03, 5.53, 5.49], [2.06, 1.59, 7.83], [3.74, 5.79, 8.24], [9.33, 9.34, 6.03], [0.0, 2.56, 10.04], [6.95, 11.32, 5.75], [7.15, 0.38, 0.91], [10.38, 6.85, 6.81], [11.11, 0.43, 6.64], [1.87, 7.58, 6.72], [7.97, 2.6, 4.92], [5.0, 1.29, 7.44], [5.64, 6.95, 10.13], [7.77, 8.75, 1.32], [1.17, 2.04, 1.57], [10.46, 5.6, 9.6], [3.61, 3.55, 6.46]]}}, "density": {"method": "The volume that VASP's r²SCAN+rVV10 gave after the learned potential's quench.", "known_error": "It was 4% from the measured density (root mean square) in 45 oxide glasses and dense films.", "g_per_cm3": 2.18}, "thermal_conductivity": {"method": "Calculated by the harmonic theory of Allen and Feldman, in r²SCAN+rVV10 without spin, by our plane-wave PAW DFT code. That relaxed the cell's atoms again at its volume, to 0.003 eV/Å, and found its force constants by perturbation theory, at 500 eV and Γ. They were interpolated to 4×4×4 wavevectors, with the long-ranged forces of the Born charges. A mode's diffusivity sums its couplings to the others by the heat flux, and we gave that sum's delta function a Gaussian's standard deviation of 1.5 meV, which is four spacings of the lower half of the modes. The modes have Bose–Einstein statistics, and the structure is frozen at every temperature. Anharmonicity, the long free paths of sound waves, any electrons' heat and a film's interfaces are left out.", "known_error": "It usually reads low, and it failed its check on films. For about 55 bulk oxide glasses at room temperature, it gave a median 0.8 of the measured value, and 0.65 to 1.1 for eight in ten. About a quarter of those were measured as diffusivities, which we multiplied by our own heat capacities. For 19 oxide and nitride films the median was 0.8 too, but that range was 0.5 to 1.6, and it predicted the changes between one laboratory's films no better than assuming none. In–Zn and In–Ga–Zn oxides read 0.45 to 0.75, and no oxide of Hf or Zr could be checked. Other temperatures are nearly unchecked, and the cold values can be much lower still, as Si₃N₄'s was at 100 K.", "at_300_k_w_per_m_k": 0.854, "along_x_y_and_z_at_300_k_w_per_m_k": [0.985, 0.749, 0.827], "by_temperature_w_per_m_k": {"100 K": 0.432, "150 K": 0.595, "200 K": 0.708, "250 K": 0.791, "300 K": 0.854, "400 K": 0.94, "500 K": 0.995, "600 K": 1.03}}, "dielectric_response": {"method": "Perturbation theory in r²SCAN+rVV10 by our DFT code, on a shifted 2×2×2 mesh, with the ions' part from the harmonic modes at Γ. One soft mode can dominate that part in a cell.", "known_error": "These weren't themselves checked against measurements. In 356 oxide cells both constants were a median 2% above those of a method in VASP, whose static constant erred by about 25% against measured oxides. That one was 1.6 to 1.8 times too high for five of nine films with much La or Zr, and only 0.4 to 0.6 of the four highest measured constants, those of Nb₂O₅, SrTa₂O₆, LaLuO₃ and a bismuth borate.", "electronic_dielectric_constant": 2.17, "static_dielectric_constant": 4.11, "mean_born_charges_e": {"Al": 2.67, "B": 2.23, "O": -1.59, "Si": 3.18}}, "run_times": ["r²SCAN+rVV10 relaxation, perturbation theory with a field and Allen–Feldman sums in our DFT code (102 atoms): 422 s on 16 vCPUs (AMD EPYC)."]}